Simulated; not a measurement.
{"film": "amorphous TiO₂", "gas": "HF", "bond": "Ti–O", "reaction": "Ti–O + HF → Ti–F + H–O", "method": "Plane-wave PAW DFT in VASP 6.6.1, at Γ, in fixed periodic cells with one molecule and no spin. The learned potential PET-MAD, with D3(BJ), proposed paths from each bond's roomiest sides, chose the bonds that DFT repeats, and chose the optimiser's steps. r²SCAN+rVV10 converged every minimum and saddle on its own forces at 400 eV, and relaxed down both sides of each saddle. Vibrations, and the energies that an outcome or a doubt quotes, are also at those settings. The other energies are single points at those structures, at 600 eV and with harder PAW datasets for most non-metals, in r²SCAN+rVV10, r²SCAN, rev-vdW-DF2 and PBE0-D3(BJ), of which the last three may prefer other structures. The top and the products were also tried as a triplet and with opposed spins, in r²SCAN+rVV10.", "cells": "The film is modelled by 6 periodic cells, with no surface, which were chosen from 8 for a low energy and a wide gap. First the learned potential PET-MAD-S 1.6 quenched them from the melt at a median of about 50 K/ps, with springs to keep hot anions from pairing. r²SCAN, in an earlier build of our DFT code, then aged each by keeping whichever of over 100 local disturbances lowered it, and r²SCAN+rVV10 relaxed it to zero stress. This record uses 3 of them, with their atoms relaxed again in VASP.", "atoms_in_a_cell": {"O": 72, "Ti": 36}, "check_against_measurements": "These reactions missed our check against the literature, which is thin, and covers only H₂O and H₂ at Si–O, Ge–O, Si–Si and Si–N. With zero-point energies, r²SCAN+rVV10's lowest energies of reaction were 0.5 to 1.6 eV under four measured enthalpies, in silica, a sodium silicate and amorphous silicon, with one sign right. That mean error of 1.1 eV, or 530% of their size, misses both our first mark of 35% and the looser 0.3 eV that replaced it. Looking afterwards, we found each measured value between our lowest and typical ones, so these quickly made cells' most strained bonds are probably weaker than those that such measurements see. Only two of three measured orders were right, as H₂ came out harder to free from silicon than from its nitride. Two barriers met their mark of 25% on average, which says little: H₂'s release from silicon was 36% too high, and SiO₂'s typical barrier for H₂O matched a value that a model only extrapolates from the growth of cracks.", "known_errors": "In 14 such reactions of small molecules, all four functionals put the top too low against CCSD(T), by 0.16 to 0.23 eV on average (12 to 18%). So their agreement doesn't bound the error, and a rate may be 10³ to 10⁴ times too high at 25 °C, though tunnelling would raise the true one. Their energies of reaction were 0.03 to 0.05 eV off (4 to 8%). At 26 bonds in films, none of them a sulphide or selenide, our second DFT code agreed in r²SCAN+rVV10 to about 0.01 eV (1 to 2%). So did a 2×2×2 mesh, but for In₂O₃ and silicon's Si–Si, where it was 0.05 to 0.08 eV higher (3 to 13%). The search can miss the molecule's lowest pose near a bond, which leaves a barrier too low. The rest is by the learned potential. In a cell twice as wide, tops moved by 0.05 eV on average (3%) and products by 0.08 eV (13%), mostly down. The choice of random bonds leaves a typical value unsure by about 0.2 eV (11% of a top, and 27% of an energy of reaction), and a lowest value depends on these cells' few most strained bonds. The search is less sure in a film with a metal. In three of six such cases, twice the effort found a top or products 0.3 to 0.4 eV lower (about half the lowest values' mean size). It moved medians by up to 0.4 eV (45% of their mean size) for H₂O, and by up to 1.9 eV (160%) for HBr in Al₂O₃, so a large molecule's typical values in a dense film mean little.", "definitions": "The molecule H–Y splits across one of the film's bonds M–X, to give M–Y and X–H. Here M is Ti, X is O, and Y is the molecule's F. At a metal, Y usually ends among several cations, of which M is only one and needn't be the nearest, so a film's different bonds can give much the same products. Energies over the free gas include the strain of making room in a cell of fixed volume, which a surface would spare, and which can outweigh the bonds' own energies in a dense film or for a large molecule. The molecule reacts alone, inside the film. A second molecule, a surface, a charge or a radical can lower the barrier greatly. Other reactions, as where H goes to an atom that isn't bonded to M, weren't searched, and may be easier or end lower. These products too may lie lower once they have moved further apart. The top is the path's highest saddle, and the barrier counts from the lowest minimum found before it, which is usually the intact molecule near the bond or bound to M. Its way through the film to that minimum isn't included, and may be the slower step. The potential also proposed other forms of the molecule and of the products near the path's two ends, and the ways between those and the path weren't followed. The energy of reaction is that of the products' lowest form found. Where the film relaxed lower once the gas was taken away, energies count from that. Rates are for one bond, by harmonic transition-state theory, with no tunnelling or back reaction. Only the molecule, M, X and X's own H vibrate, none more softly than 60 cm⁻¹. A prefactor goes with the barrier as given, and so holds the zero-point term. The rate at 1 bar is the rate once there times the chance that a molecule is there, in equilibrium with an ideal gas, and free energies have each gas at 1 bar. The film needn't last at these temperatures.", "search": "The cells have 608 such bonds. The potential searched 24 at random, and 24 more whose tops or products were their cell's lowest in a quicker look at the rest. At the random ones it found the molecule splitting at another bond first at 14, a saddle at 4, the molecule falling apart once it was put there at 4 and products that didn't last at 2. Those counts aren't DFT's.", "summary_eV": {"the lowest top over the free gas": {"r²SCAN+rVV10": -0.21, "r²SCAN": 0.0, "rev-vdW-DF2": 0.0, "PBE0-D3(BJ)": 0.0, "note": "Of the 6 bonds studied, the molecule splits at another bond first at 3. By the potential, the molecule splits at another bond first at 14 of 24 random bonds, so it may have easier ways to react. M and X stay bonded. It isn't known whether the film goes back to what it was once the gas is taken away."}, "the barrier at the bond with the lowest top": {"r²SCAN+rVV10": 0.14, "r²SCAN": 0.13, "rev-vdW-DF2": 0.13, "PBE0-D3(BJ)": 0.17, "note": "Of the 6 bonds studied, the molecule splits at another bond first at 3. By the potential, the molecule splits at another bond first at 14 of 24 random bonds, so it may have easier ways to react. M and X stay bonded. It isn't known whether the film goes back to what it was once the gas is taken away."}, "the lowest energy of reaction": {"r²SCAN+rVV10": -1.33, "r²SCAN": -1.15, "rev-vdW-DF2": -1.1, "PBE0-D3(BJ)": -1.25, "note": "M and X stay bonded."}, "a typical top over the free gas": {"note": "Of the 3 typical bonds studied, the molecule splits at another bond first at 3."}, "a typical barrier": {"note": "None is given at a metal, where it would mostly measure dragging a bound molecule from another cation to a crowded bond."}, "a typical energy of reaction": {"r²SCAN+rVV10": -0.08, "r²SCAN": 0.14, "rev-vdW-DF2": 0.21, "PBE0-D3(BJ)": 0.1, "note": "It's over 3 bonds. The potential found a path of this reaction's own at only 8 of 24 random bonds. M and X stay bonded at 3 of them."}}, "methods_agree_on": {"the sign of the lowest energy of reaction": true, "the sign of a typical energy of reaction": false, "the order of the bonds' tops": true, "the order of their energies of reaction": false}, "bonds": [{"cell": 1, "atoms_M_and_X": [77, 4], "chosen_for": "a low top", "outcome": "The path has one saddle. The molecule rests on another atom than M, and the barrier includes its move from there, where it may split more easily. M and X stay bonded in the products.", "over_the_free_gas_and_the_bare_film_eV": {"before the top": {"r²SCAN+rVV10": -0.35, "r²SCAN": -0.13, "rev-vdW-DF2": -0.12, "PBE0-D3(BJ)": -0.17}, "top": {"r²SCAN+rVV10": -0.21, "r²SCAN": 0.0, "rev-vdW-DF2": 0.0, "PBE0-D3(BJ)": 0.0}, "products": {"r²SCAN+rVV10": -0.84, "r²SCAN": -0.63, "rev-vdW-DF2": -0.57, "PBE0-D3(BJ)": -0.65}}, "barrier_eV": {"r²SCAN+rVV10": 0.14, "r²SCAN": 0.13, "rev-vdW-DF2": 0.13, "PBE0-D3(BJ)": 0.17}, "r²SCAN+rVV10": {"zero-point_energies_to_add_eV": {"before the top": 0.06, "top": -0.02, "products": 0.09}, "top's_imaginary_wavenumber_with_the_rest_of_the_film_held_per_cm": 344, "bare_film": {"M's_neighbours_Å": "O 1.78, O 1.88, O 1.90, O 1.93, O 1.93", "X's_neighbours_Å": "Ti 1.78, Ti 1.82", "angles_at_X_from_M_degrees": [131], "distances_Å": {"M–X": 1.78}, "Bader_charges": {"M": 2.29, "X": -1.05}, "gap_at_Γ_eV": {"r²SCAN+rVV10": 3.0, "PBE0-D3(BJ)": 4.96}}, "before the top": {"distances_Å": {"M–X": 1.82, "M–Y": 2.81, "Y–H": 0.97, "X–H": 1.59}, "Bader_charges": {"M": 2.3, "X": -1.13, "Y": -0.8, "H": 0.75}, "Y's_neighbours_Å": "H 0.97, Ti 2.38", "other_bonds_changed": {"made": {"Ti–F(Y)": 1}}, "gap_at_Γ_eV": {"r²SCAN+rVV10": 2.98, "PBE0-D3(BJ)": 4.95}}, "top": {"distances_Å": {"M–X": 1.87, "M–Y": 2.46, "Y–H": 1.16, "X–H": 1.21}, "Bader_charges": {"M": 2.31, "X": -1.17, "Y": -0.77, "H": 0.69}, "other_bonds_changed": {"made": {"Ti–F(Y)": 1}}, "gap_at_Γ_eV": {"r²SCAN+rVV10": 2.99, "PBE0-D3(BJ)": 4.96}}, "products": {"distances_Å": {"M–X": 1.96, "M–Y": 1.92, "Y–H": 3.24, "X–H": 0.98}, "Bader_charges": {"M": 2.36, "X": -1.24, "Y": -0.7, "H": 0.66}, "Y's_neighbours_Å": "Ti 1.92, Ti 2.17", "other_bonds_changed": {"made": {"Ti–F(Y)": 1}}, "gap_at_Γ_eV": {"r²SCAN+rVV10": 2.93, "PBE0-D3(BJ)": 4.9}}, "atoms_about_M_at_the_top_Å": "Ti(M) 0.00 0.00 0.00; O(X) -0.18 1.78 0.53; O -1.74 -0.30 -0.63; O -0.01 -1.52 1.15; O 0.26 0.00 -1.90; O 1.89 -0.24 0.21; H(H) -0.87 1.36 1.42; F(Y) -1.39 0.48 1.97; Ti -1.59 -1.75 2.29; Ti -0.97 3.22 -0.44; O -1.34 2.40 -2.16; O -3.02 -1.45 1.08; O -2.71 2.68 0.21; O -0.52 -1.12 3.74; O 0.60 4.10 -0.94; O -4.16 1.14 1.85; O -2.30 3.16 2.80; O -2.95 -1.27 3.62; O -1.48 1.39 4.65", "rates": {"25 °C": {"log10_prefactor_per_s": 13.9, "log10_rate_once_there_per_s": 11.6, "log10_rate_at_1_bar_per_s": 9.6, "its_range_over_the_methods": [5.9, 9.6], "free_energy_of_reaction_eV": -0.33}, "400 °C": {"log10_prefactor_per_s": 13.2, "log10_rate_once_there_per_s": 12.2, "log10_rate_at_1_bar_per_s": 7.1, "its_range_over_the_methods": [5.5, 7.1], "free_energy_of_reaction_eV": 0.24}, "900 °C": {"log10_prefactor_per_s": 13.0, "log10_rate_once_there_per_s": 12.4, "log10_rate_at_1_bar_per_s": 6.4, "its_range_over_the_methods": [5.5, 6.4], "free_energy_of_reaction_eV": 0.97}}}, "doubts": ["It isn't known whether the film goes back to what it was once the gas is taken away."]}, {"cell": 1, "atoms_M_and_X": [89, 24], "chosen_for": "being typical", "outcome": "By the potential, the molecule splits at another bond first, so only these products are given, as DFT relaxed them from the potential's. M and X stay bonded in the products.", "over_the_free_gas_and_the_bare_film_eV": {"products": {"r²SCAN+rVV10": 0.02, "r²SCAN": 0.22, "rev-vdW-DF2": 0.37, "PBE0-D3(BJ)": 0.07}}, "r²SCAN+rVV10": {"zero-point_energies_to_add_eV": {"products": 0.12}, "bare_film": {"M's_neighbours_Å": "O 1.80, O 1.88, O 1.96, O 1.98, O 2.14, O 2.17", "X's_neighbours_Å": "Ti 1.86, Ti 1.95, Ti 2.17", "angles_at_X_from_M_degrees": [102, 112], "distances_Å": {"M–X": 2.17}, "Bader_charges": {"M": 2.33, "X": -1.22}, "gap_at_Γ_eV": {"r²SCAN+rVV10": 3.0, "PBE0-D3(BJ)": 4.96}}, "products": {"distances_Å": {"M–X": 2.43, "M–Y": 2.05, "Y–H": 2.75, "X–H": 1.0}, "Bader_charges": {"M": 2.33, "X": -1.32, "Y": -0.74, "H": 0.65}, "Y's_neighbours_Å": "Ti 1.97, Ti 2.05", "other_bonds_changed": {"made": {"O–Ti": 5, "Ti–F(Y)": 1}, "parted": {"O–Ti": 3, "O–Ti(M)": 1}}, "gap_at_Γ_eV": {"r²SCAN+rVV10": 2.91, "PBE0-D3(BJ)": 4.88}}, "atoms_about_M_in_the_products_Å": "Ti(M) 0.00 0.00 0.00; O 0.05 -0.26 1.81; O -1.81 -0.05 0.36; O 0.49 1.82 -0.03; O 1.59 -0.19 -1.12; F(Y) 0.25 -2.03 -0.06; O(X) -0.81 -0.61 -2.20; H(H) 0.06 -0.92 -2.58; Ti 2.03 1.72 -1.23; O 0.40 2.05 -2.60; O -2.44 1.54 -1.82; Ti -1.04 1.21 -3.15; O -0.94 -2.84 2.04; Ti 0.78 -3.31 1.33; O -3.29 -1.36 -1.20; Ti 2.73 -0.99 -2.48; Ti -2.02 -2.31 -2.50; O -1.94 -3.39 -0.92; O 2.45 -3.30 0.38; O 1.35 -1.33 -3.69; O -0.08 -3.39 -2.62; O -0.29 0.57 -4.81; O -1.52 -1.93 -4.53; Ti -0.01 -1.34 -5.26", "rates": {"25 °C": {"free_energy_of_reaction_eV": 0.56}, "400 °C": {"free_energy_of_reaction_eV": 1.16}, "900 °C": {"free_energy_of_reaction_eV": 1.95}}}}, {"cell": 1, "atoms_M_and_X": [92, 3], "chosen_for": "being typical", "outcome": "By DFT, the molecule splits at another bond first, so only these products are given, as DFT relaxed them from the potential's. M and X stay bonded in the products.", "over_the_free_gas_and_the_bare_film_eV": {"products": {"r²SCAN+rVV10": 0.01, "r²SCAN": 0.22, "rev-vdW-DF2": 0.28, "PBE0-D3(BJ)": 0.25}}, "r²SCAN+rVV10": {"zero-point_energies_to_add_eV": {"products": 0.13}, "bare_film": {"M's_neighbours_Å": "O 1.79, O 1.85, O 1.95, O 1.98, O 2.00, O 2.19", "X's_neighbours_Å": "Ti 1.88, Ti 1.95, Ti 2.03", "angles_at_X_from_M_degrees": [107, 135], "distances_Å": {"M–X": 1.95}, "Bader_charges": {"M": 2.33, "X": -1.19}, "gap_at_Γ_eV": {"r²SCAN+rVV10": 3.0, "PBE0-D3(BJ)": 4.96}}, "products": {"distances_Å": {"M–X": 2.14, "M–Y": 2.01, "Y–H": 1.81, "X–H": 0.99}, "Bader_charges": {"M": 2.33, "X": -1.28, "Y": -0.74, "H": 0.66}, "Y's_neighbours_Å": "Ti 2.00, Ti 2.01", "other_bonds_changed": {"made": {"O–Ti": 1, "Ti–F(Y)": 1}, "parted": {"O–Ti": 3}}, "gap_at_Γ_eV": {"r²SCAN+rVV10": 2.9, "PBE0-D3(BJ)": 4.87}}, "atoms_about_M_in_the_products_Å": "Ti(M) 0.00 0.00 0.00; O 1.15 0.53 -1.29; O 1.54 -0.68 0.98; O -0.08 -1.91 -0.42; F(Y) -0.75 1.86 -0.14; O -0.13 0.77 1.88; O(X) -1.39 0.12 -1.62; O -1.98 -0.32 0.77; H(H) -1.33 1.10 -1.68; Ti -1.40 -0.52 2.57; Ti -1.23 2.37 1.73; Ti -3.32 -0.38 -0.72; Ti -0.90 -2.76 -1.90; O -2.57 -2.20 -1.20; Ti -1.80 -0.14 -3.58; O -0.06 0.33 -4.14; O -1.05 2.64 -3.11; O -1.12 4.05 0.50; O -3.45 0.42 -2.69; O -1.76 -1.88 -3.72", "rates": {"25 °C": {"free_energy_of_reaction_eV": 0.56}, "400 °C": {"free_energy_of_reaction_eV": 1.16}, "900 °C": {"free_energy_of_reaction_eV": 1.93}}}}, {"cell": 2, "atoms_M_and_X": [83, 21], "chosen_for": "a low top", "outcome": "The path has one saddle. The barrier counts from another minimum of the molecule's, which lies 0.05 eV under the path's start. The products' lowest form is 0.21 eV under the path's own end. M and X stay bonded in the products.", "over_the_free_gas_and_the_bare_film_eV": {"before the top": {"r²SCAN+rVV10": -0.4, "r²SCAN": -0.2, "rev-vdW-DF2": -0.26, "PBE0-D3(BJ)": -0.26}, "top": {"r²SCAN+rVV10": -0.13, "r²SCAN": 0.06, "rev-vdW-DF2": 0.01, "PBE0-D3(BJ)": 0.03}, "products": {"r²SCAN+rVV10": -0.5, "r²SCAN": -0.29, "rev-vdW-DF2": -0.28, "PBE0-D3(BJ)": -0.32}}, "barrier_eV": {"r²SCAN+rVV10": 0.27, "r²SCAN": 0.27, "rev-vdW-DF2": 0.27, "PBE0-D3(BJ)": 0.29}, "r²SCAN+rVV10": {"zero-point_energies_to_add_eV": {"before the top": 0.07, "top": 0.01, "products": 0.11}, "top's_imaginary_wavenumber_with_the_rest_of_the_film_held_per_cm": 103, "bare_film": {"M's_neighbours_Å": "O 1.84, O 1.88, O 1.97, O 1.97, O 1.99, O 2.20", "X's_neighbours_Å": "Ti 1.88, Ti 1.93, Ti 2.11", "angles_at_X_from_M_degrees": [94, 131], "distances_Å": {"M–X": 1.88}, "Bader_charges": {"M": 2.3, "X": -1.18}, "gap_at_Γ_eV": {"r²SCAN+rVV10": 3.0, "PBE0-D3(BJ)": 4.97}}, "before the top": {"distances_Å": {"M–X": 1.89, "M–Y": 2.97, "Y–H": 0.96, "X–H": 3.14}, "Bader_charges": {"M": 2.3, "X": -1.17, "Y": -0.79, "H": 0.74}, "Y's_neighbours_Å": "H 0.96", "gap_at_Γ_eV": {"r²SCAN+rVV10": 3.01, "PBE0-D3(BJ)": 4.99}}, "top": {"distances_Å": {"M–X": 2.03, "M–Y": 2.18, "Y–H": 1.1, "X–H": 1.24}, "Bader_charges": {"M": 2.31, "X": -1.25, "Y": -0.74, "H": 0.69}, "gap_at_Γ_eV": {"r²SCAN+rVV10": 2.98, "PBE0-D3(BJ)": 4.96}}, "products": {"distances_Å": {"M–X": 2.13, "M–Y": 1.81, "Y–H": 2.41, "X–H": 0.97}, "Bader_charges": {"M": 2.34, "X": -1.29, "Y": -0.66, "H": 0.66}, "Y's_neighbours_Å": "Ti 1.81", "other_bonds_changed": {"parted": {"O–Ti": 1}}, "gap_at_Γ_eV": {"r²SCAN+rVV10": 2.97, "PBE0-D3(BJ)": 4.96}}, "atoms_about_M_at_the_top_Å": "Ti(M) 0.00 0.00 0.00; O 0.02 -1.64 -0.88; O 0.98 1.12 -1.25; O 1.83 -0.56 0.34; O -0.48 -0.16 1.90; O(X) -1.36 1.49 0.26; H(H) -2.10 0.54 -0.03; F(Y) -2.09 -0.54 -0.27; O 1.00 1.84 1.46; Ti 1.55 -2.47 -0.06; Ti -0.96 1.75 2.28; O -1.43 2.49 -2.16; Ti -1.48 3.34 -0.30; O -1.23 3.51 1.69; O -2.79 1.53 2.76; O -3.44 -1.12 -2.49; O -4.80 1.39 0.81", "rates": {"25 °C": {"log10_prefactor_per_s": 13.3, "log10_rate_once_there_per_s": 8.7, "log10_rate_at_1_bar_per_s": 7.8, "its_range_over_the_methods": [4.4, 7.8], "free_energy_of_reaction_eV": 0.03}, "400 °C": {"log10_prefactor_per_s": 12.7, "log10_rate_once_there_per_s": 10.6, "log10_rate_at_1_bar_per_s": 6.3, "its_range_over_the_methods": [4.9, 6.3], "free_energy_of_reaction_eV": 0.6}, "900 °C": {"log10_prefactor_per_s": 12.4, "log10_rate_once_there_per_s": 11.3, "log10_rate_at_1_bar_per_s": 6.0, "its_range_over_the_methods": [5.1, 6.0], "free_energy_of_reaction_eV": 1.34}}}, "doubts": ["Some of these results are doubtful; see the notes after them."], "notes_on_the_results": {"doubts": ["The path's own end is only 0.14 eV under its top, so the way on to the products' lowest form may pass higher."]}}, {"cell": 2, "atoms_M_and_X": [105, 41], "chosen_for": "low products", "outcome": "The path has one saddle. M and X stay bonded in the products.", "over_the_free_gas_and_the_bare_film_eV": {"before the top": {"r²SCAN+rVV10": -0.37, "r²SCAN": -0.17, "rev-vdW-DF2": -0.22, "PBE0-D3(BJ)": -0.21}, "top": {"r²SCAN+rVV10": 0.25, "r²SCAN": 0.44, "rev-vdW-DF2": 0.4, "PBE0-D3(BJ)": 0.43}, "products": {"r²SCAN+rVV10": -1.33, "r²SCAN": -1.15, "rev-vdW-DF2": -1.1, "PBE0-D3(BJ)": -1.25}}, "barrier_eV": {"r²SCAN+rVV10": 0.62, "r²SCAN": 0.61, "rev-vdW-DF2": 0.61, "PBE0-D3(BJ)": 0.64}, "r²SCAN+rVV10": {"zero-point_energies_to_add_eV": {"before the top": 0.07, "top": -0.01, "products": 0.11}, "top's_imaginary_wavenumber_with_the_rest_of_the_film_held_per_cm": 528, "bare_film": {"M's_neighbours_Å": "O 1.79, O 1.82, O 1.92, O 1.92, O 2.17", "X's_neighbours_Å": "Ti 1.79, Ti 1.80", "angles_at_X_from_M_degrees": [138], "distances_Å": {"M–X": 1.79}, "Bader_charges": {"M": 2.27, "X": -1.07}, "gap_at_Γ_eV": {"r²SCAN+rVV10": 3.0, "PBE0-D3(BJ)": 4.97}}, "before the top": {"distances_Å": {"M–X": 1.81, "M–Y": 2.34, "Y–H": 0.99, "X–H": 2.75}, "Bader_charges": {"M": 2.29, "X": -1.05, "Y": -0.8, "H": 0.75}, "Y's_neighbours_Å": "H 0.99, Ti 2.34", "other_bonds_changed": {"made": {"O–Ti(M)": 1}, "parted": {"O–Ti(M)": 1}}, "gap_at_Γ_eV": {"r²SCAN+rVV10": 3.04, "PBE0-D3(BJ)": 5.0}}, "top": {"distances_Å": {"M–X": 1.99, "M–Y": 2.14, "Y–H": 1.21, "X–H": 1.17}, "Bader_charges": {"M": 2.32, "X": -1.18, "Y": -0.74, "H": 0.66}, "other_bonds_changed": {"made": {"O–Ti(M)": 1}, "parted": {"O–Ti(M)": 1}}, "gap_at_Γ_eV": {"r²SCAN+rVV10": 3.02, "PBE0-D3(BJ)": 5.0}}, "products": {"distances_Å": {"M–X": 1.96, "M–Y": 1.76, "Y–H": 3.27, "X–H": 0.99}, "Bader_charges": {"M": 2.34, "X": -1.26, "Y": -0.63, "H": 0.67}, "Y's_neighbours_Å": "Ti 1.76", "other_bonds_changed": {"made": {"O–Ti(M)": 1}, "parted": {"O–Ti(M)": 2}}, "gap_at_Γ_eV": {"r²SCAN+rVV10": 3.02, "PBE0-D3(BJ)": 4.97}}, "atoms_about_M_at_the_top_Å": "Ti(M) 0.00 0.00 0.00; O 1.57 -0.90 -0.27; O 0.23 1.59 -0.92; O(X) -1.26 0.71 1.36; O -0.73 -0.88 -1.68; H(H) -0.24 1.20 1.69; O -0.03 -1.41 1.57; F(Y) 0.95 1.18 1.50; Ti 0.83 -2.70 0.63; O -2.40 0.99 -1.32; Ti -1.60 -0.54 2.73; O -2.48 2.94 0.29; O 3.62 1.22 0.86; O -0.35 1.75 3.99; O -3.01 0.47 3.46", "rates": {"25 °C": {"log10_prefactor_per_s": 13.8, "log10_rate_once_there_per_s": 3.4, "log10_rate_at_1_bar_per_s": 1.8, "its_range_over_the_methods": [-1.5, 1.8], "free_energy_of_reaction_eV": -0.82}, "400 °C": {"log10_prefactor_per_s": 13.2, "log10_rate_once_there_per_s": 8.6, "log10_rate_at_1_bar_per_s": 3.8, "its_range_over_the_methods": [2.3, 3.8], "free_energy_of_reaction_eV": -0.25}, "900 °C": {"log10_prefactor_per_s": 13.0, "log10_rate_once_there_per_s": 10.4, "log10_rate_at_1_bar_per_s": 4.6, "its_range_over_the_methods": [3.7, 4.6], "free_energy_of_reaction_eV": 0.48}}}}, {"cell": 3, "atoms_M_and_X": [101, 44], "chosen_for": "being typical", "outcome": "By the potential, the molecule splits at another bond first, so only these products are given, as DFT relaxed them from the potential's. M and X stay bonded in the products.", "over_the_free_gas_and_the_bare_film_eV": {"products": {"r²SCAN+rVV10": -0.26, "r²SCAN": -0.03, "rev-vdW-DF2": -0.01, "PBE0-D3(BJ)": -0.02}}, "r²SCAN+rVV10": {"zero-point_energies_to_add_eV": {"products": 0.13}, "bare_film": {"M's_neighbours_Å": "O 1.91, O 1.92, O 1.92, O 1.92, O 1.97, O 2.05", "X's_neighbours_Å": "Ti 1.92, Ti 1.94, Ti 2.10", "angles_at_X_from_M_degrees": [97, 155], "distances_Å": {"M–X": 1.92}, "Bader_charges": {"M": 2.31, "X": -1.18}, "gap_at_Γ_eV": {"r²SCAN+rVV10": 3.0, "PBE0-D3(BJ)": 4.96}}, "products": {"distances_Å": {"M–X": 2.06, "M–Y": 1.86, "Y–H": 3.16, "X–H": 0.98}, "Bader_charges": {"M": 2.36, "X": -1.26, "Y": -0.7, "H": 0.64}, "Y's_neighbours_Å": "Ti 1.86", "gap_at_Γ_eV": {"r²SCAN+rVV10": 2.98, "PBE0-D3(BJ)": 4.94}}, "atoms_about_M_in_the_products_Å": "Ti(M) 0.00 0.00 0.00; F(Y) -0.06 0.36 -1.82; O 0.64 -1.73 0.58; O -1.65 1.04 0.31; O -1.37 -1.33 -0.52; O 0.14 0.37 1.99; O(X) 1.95 -0.06 -0.66; O 0.76 1.94 0.12; H(H) 2.41 -0.82 -0.25; Ti -0.17 -2.95 -0.51; Ti 2.61 1.74 0.12; O -2.55 0.36 -2.16; Ti -2.07 -1.45 -2.30; O -0.34 -2.48 -2.33; O 2.31 -0.97 2.50; O -1.27 2.71 -1.90; Ti 2.02 -2.65 1.77; Ti 2.52 0.32 -2.88; O 3.18 -2.36 0.32; O 2.32 -1.68 -2.75; O 3.27 1.67 -1.68; O 4.00 0.32 0.62; O 1.05 0.07 -3.96; O -1.25 1.35 -4.30; Ti 3.10 -3.05 -1.77; Ti 4.86 -1.38 0.50; O 4.75 -2.16 -1.38", "rates": {"25 °C": {"free_energy_of_reaction_eV": 0.29}, "400 °C": {"free_energy_of_reaction_eV": 0.89}, "900 °C": {"free_energy_of_reaction_eV": 1.66}}}}], "run_times": ["r²SCAN+rVV10 relaxation of the film alone, in VASP, 3 runs (108 atoms): 407 to 551 s each on 16 vCPUs (AMD EPYC, Intel Xeon).", "a search for the reaction's paths with the learned potential PET-MAD and D3(BJ), 3 runs (110 atoms): 7,303 to 9,714 s each on 8 vCPUs (AMD EPYC).", "r²SCAN+rVV10 search for the saddle and its two sides, in VASP, with the learned potential PET-MAD choosing the steps, 4 runs (110 atoms): 2,930 to 8,502 s each on 16 vCPUs (AMD EPYC, Intel Xeon).", "r²SCAN+rVV10 relaxation of the products, in VASP, with the learned potential PET-MAD choosing the steps, 6 runs (110 atoms): 531 to 1,095 s each on 16 vCPUs (AMD EPYC, Intel Xeon).", "single points in r²SCAN+rVV10, then rev-vdW-DF2, then r²SCAN, then PBE0-D3(BJ), in VASP, 16 runs (2 to 110 atoms): 238 to 9,122 s each on 16 vCPUs (AMD EPYC, Intel Xeon).", "r²SCAN+rVV10 vibrations of the reacting atoms, by finite differences, in VASP, 18 runs (108 to 110 atoms): 1,206 to 3,526 s each on 16 vCPUs (AMD EPYC, Intel Xeon).", "r²SCAN+rVV10 single points with no spin, opposed spins and as a triplet, in VASP, 9 runs (110 atoms): 985 to 3,096 s each on 16 vCPUs (AMD EPYC, Intel Xeon).", "r²SCAN+rVV10 relaxation of the film once the gas is taken out, in VASP, with the learned potential PET-MAD choosing the steps, 6 runs (108 atoms): 415 to 1,096 s each on 16 vCPUs (AMD EPYC, Intel Xeon).", "r²SCAN+rVV10 relaxation and vibrations of the free gas, in VASP (2 atoms): 341 s on 16 vCPUs (Intel Xeon)."]}